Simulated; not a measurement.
{"fragment": "CCHCHCC", "formula": "C5H2", "face": "Ir(211)", "about": "Part of a network of reactions for the thermal atomic layer deposition of Ir on itself. The slab was cut from the crystal at rev-vdW-DF2's lattice (a = 3.859 Å), and is 8.5 Å thick, with its lowest 50% of atoms held. It has (111) terraces three atoms wide, between (100) steps. In rev-vdW-DF2's tests of this slab with Cl, CO and an adatom, a finer k-mesh than the energies' moved an energy of adsorption by up to 0.008 eV (0.4%), a wider cell (where the site was the same) by 0.009 eV (0.5%), and more held layers by 0.02 eV (1.2%), where the percentages are of those energies' mean size.", "method": "Plane-wave PAW DFT. rev-vdW-DF2 made the structures and vibrations, from starts that learned potentials proposed, and r²SCAN+rVV10, optB88-vdW and RPBE are single points on those structures. optB88-vdW is close kin to rev-vdW-DF2, so their agreement shows little, and RPBE has no dispersion, so it binds large fragments too weakly. A star marks what is adsorbed. Each fragment is alone in its cell on a clean face, where a film that grows is crowded and rough. Energies are electronic, with no zero-point energy unless they say so. The slab is Ir72, with its lowest 36 atoms held, in a cell of 1.09 nm² by 25 Å, with a dipole correction. Its k-mesh is 2×2 shifted for structures and 3×3 shifted for energies, which are extrapolated from a Gaussian smearing of 0.2 eV. Each energy had a search for lower electronic states. rev-vdW-DF2's also tested for a magnet, and the other methods have spin only where it found one. Free molecules and solids were relaxed in rev-vdW-DF2 too, in cells and meshes of their own, and each method has one cutoff for them and the slab. Atoms count as bonded within 1.22 times the sum of their covalent radii plus 0.1 Å, and hollows of different stacking aren't told apart. Wavenumbers are with the slab held still, so by the reduced mass the stretch of a bond to one of its atoms is too low, by up to about half where that atom is much the lighter.", "search": "The learned potential PET-MAD relaxed 112 starts, which were made by docking it at random sites. It then tried 96 changes to the lowest. Another learned potential relaxed 144 more starts. DFT relaxed 5 of the proposed structures.", "known_errors": ["Against 9 binding energies of H, O and small molecules on Ru, Rh and Ir, derived from measurements, the mean absolute error was 0.33 eV (29% of the mean size) in rev-vdW-DF2, 0.49 (43%) in r²SCAN+rVV10, 0.33 (29%) in optB88-vdW and 0.29 (25%) in RPBE. In rev-vdW-DF2, all of them were too strong. RPBE's error is mostly that of NH₃ and two alkanes, which it binds too weakly or not at all. In rev-vdW-DF2, 7 differences between them of over 0.2 eV (0.61 on average) were 25% off, and 100% had the right sign. So rev-vdW-DF2 missed our pass mark (0.2 eV and 25%, with differences under 50% off and 85% right in sign). Trends between faces are barely tested. No measured case had a halogen, a precursor or a large ligand, or was on Mo or a compound.", "A random 75 early fragments were searched again, about three times as hard and from another seed. In rev-vdW-DF2 that found a state over 0.1 eV lower (3% of a mean formation energy) in 6 of them, by at most 0.8 eV. The larger ones among them had had about 50 to 65 starts on PET-MAD, where later ones have 112."], "first_starts_that_became_something_else_on_PET-MAD": {"cyclo[CCH(CC)CH]*": 2, "cyclo[CCCCHCH]*": 1}, "formation_energy_eV": {"reaction": "5 CH4(g) → CCHCHCC* + 9 H2(g)", "rev-vdW-DF2": 5.03, "r²SCAN+rVV10": 5.47, "optB88-vdW": 5.3, "RPBE": 6.72, "range": "1.69 eV, 30% of their mean size (0.44 eV without RPBE)", "signs": "agree"}, "in_rev-vdW-DF2": {"bonded": "C to 3 Ir (×2); C to 2 Ir; C to 1 Ir (×2)", "bonds_to_the_slab_Å": {"C1–Ir(s)": [2.03, 2.06, 2.08], "C2–Ir(s)": [2.08, 2.3], "C3–Ir(s)": [2.19], "C5–Ir(s)": [2.18], "C7–Ir(s)": [2.01, 2.01, 2.2]}, "own_bonds_Å": {"C1–C2": 1.45, "C2–C3": 1.45, "C3–H4": 1.09, "C3–C5": 1.45, "C5–H6": 1.09, "C5–C7": 1.45}, "bader_charge_e": -0.82, "bader_charges_e": {"C1": -0.35, "C2": -0.17, "C3": -0.06, "H4": 0.09, "C5": -0.06, "H6": 0.09, "C7": -0.36}, "work_function_eV": {"clean": 5.53, "with_it": 4.93}, "d_band_centre_of_the_bonded_atoms_when_clean_eV": -2.13, "largest_move_of_a_slab_atom_Å": 0.2, "wavenumbers_cm-1": "248 284 366 385 436 460 478 497 527 642 757 818 857 973 1033 1110 1223 1280 1331 3091 3108", "poses_and_their_eV_above_it_on_the_structures_mesh": [["C to 3 Ir (×2); C to 2 Ir; C to 1 Ir (×2)", 0.0], ["C to 3 Ir (×2); C to 2 Ir; C to 1 Ir", 0.01], ["C to 4 Ir; C to 1 Ir; C to 3 Ir", 0.02], ["C to 3 Ir; C to 2 Ir (×2)", 0.22], ["C to 3 Ir (×2); C to 1 Ir", 0.3]], "structure_Å": "C1 0.00 0.00 0.14; C2 -0.68 -0.96 0.98; C3 -1.70 -0.80 1.99; H4 -1.82 0.09 2.61; C5 -2.59 -1.94 2.06; H6 -3.43 -2.01 2.75; C7 -2.27 -2.91 1.04; Ir(s) -1.29 0.69 -1.33; Ir(s) 0.88 -1.08 -1.37; Ir(s) 1.18 1.51 -0.54; Ir(s) -2.81 -0.99 0.11; Ir(s) -0.49 -2.84 0.10; Ir(s) -3.10 -3.74 -0.60"}, "run_times": ["a search for a fragment's poses with the learned potential PET-MAD (79 atoms): 472 s on 16 vCPUs (AMD EPYC).", "relaxations with a learned potential, and not DFT (79 atoms): 19 s on one shared H100.", "rev-vdW-DF2 relaxation of a slab, 6 runs (72 to 79 atoms): 37 to 275 s each on 16 vCPUs (AMD EPYC).", "rev-vdW-DF2 single point on a slab, with a search for lower electronic states, 4 runs (72 to 79 atoms): 23 to 1,444 s each on 16 vCPUs (AMD EPYC, Intel Xeon).", "r²SCAN+rVV10 single point on a slab, with a search for lower electronic states, 2 runs (72 to 79 atoms): 120 to 467 s each on 16 vCPUs (AMD EPYC, Intel Xeon).", "optB88-vdW single point on a slab, with a search for lower electronic states, 2 runs (72 to 79 atoms): 48 to 55 s each on 16 vCPUs (AMD EPYC).", "RPBE single point on a slab, with a search for lower electronic states, 2 runs (72 to 79 atoms): 37 to 64 s each on 16 vCPUs (AMD EPYC, Intel Xeon).", "rev-vdW-DF2 force constants of an adsorbate by finite differences in the DFT code, 2 runs (79 atoms): 699 to 1,032 s each on 16 vCPUs (Intel Xeon)."]}